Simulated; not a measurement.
{"property": "XPS core-level shifts at a defect", "host": "crystalline InGaZnO₄, with Ga and Zn ordered in rows", "formula": "InGaZnO4", "space_group": "P2/m", "defect": "P on a site of O", "symbol": "P_O(-1)", "charge": -1, "series": ["Core-level shifts of the host's atoms around a guest on a site of O in crystalline InGaZnO₄, with Ga and Zn ordered in rows"], "method": "Every value is calculated by DFT, and not measured, in the plane-wave PAW program VASP 6.6.1. The cell has 168 sites, on a lattice from r²SCAN in our DFT code, with one mean-value k-point, a cutoff of 410 eV, a finer grid for the density than usual and the PAW files Ga_d_GW, In_d, O, P_GW and Zn. The start is the lowest state of this charge in an earlier search of many sites, shapes and spins, in r²SCAN and HSE06. Its relaxation is in the meta-GGA r²SCAN, as a closed shell. That state's bonds, charges and core levels are used to choose at most three atoms, within 5.5 Å of the defect. On that structure, r²SCAN, the screened hybrid HSE06 and the GGA PBEsol give each one's binding energy as the difference of two total energies (ΔSCF), without and with a whole core hole. Its electron leaves the cell, the valence electrons relax, and the atoms and the other core electrons are held. The hole has no spin, and there is no spin–orbit coupling. Such an energy holds a constant of the PAW file, so only its shift is given, from a reference in the same supercell. Our own code aligns each cell with the perfect one by its far atoms' core levels, and takes out the potential of a charged defect's images, as Kumagai and Oba's point charges (Phys. Rev. B 89, 195205) in the crystal's calculated static permittivity. Bader charges are from critic2, with the smooth valence density summed in the whole density's basins, so they can differ from all-electron ones. The warm-ups start from neutral atoms' density, which in a charged cell draws a harmless warning from VASP's mixer (BRMIX).", "definitions": "A positive shift is to a higher binding energy. It's that between two peaks of one sample, with one Fermi level, in the limit of few defects. A defect that moves the Fermi level also moves all the peaks together, which isn't counted. A charged defect's own potential is counted, with no screening by free carriers or by a nearby defect of the other sign. The initial-state part is from the Kohn–Sham core level in the ground state, and the screening part is the rest, which is negative where the electrons screen the hole better than at the reference. The final state is the one that an SCF with a closed shell reached, and there are no satellites, widths or intensities. Few atoms lie beside a dilute defect, so a shift doesn't show that its peak could be seen. A small v is a vacancy.", "lab_check": "This method missed its lab check, whose mark was a mean miss of 25%. On 36 shifts of a host's atom with one or two known bonds changed, r²SCAN's mean miss was 0.63 eV, or 56% of the measured shifts' mean size (59% in HSE06 and 52% in PBEsol). Of the 34 that were measured at 0.3 eV or more, it gave 33 the right sign and 1 almost no shift, but it gave the smaller shift of Si–H in silicon the wrong sign. All are lines of O, C, Si, Ge or As, so no metal's line was checked, and none was measured at a lone defect in a bulk crystal. They are of the same bond at a surface, at an interface or in a film, where its strain, screening and charge differ. Our shift was too large in 13 of the 14 where our defect was charged (mostly O–H), and too small in 15 of the 22 where it was neutral. On 6 shifts between two forms of a guest, mostly in heavily doped or implanted samples, r²SCAN's mean miss was 2.55 eV (89%), with every sign right. Most of that miss is from two shifts in SiO₂ between forms of opposite charge, which it made about 2.5 times too large.", "known_error": "In our tests in r²SCAN, a cell about twice as large moved 35 shifts at 16 charged defects by a mean 0.02 eV (1.5% of their mean size) and at most 0.08, and 12 shifts at 6 neutral ones by a mean 0.04 eV (6%) and at most 0.15, at a deep defect in silicon. A cutoff of 600 eV with harder PAW files for the light elements moved 20 shifts by a mean 0.01 eV (0.7%). Like atoms' core levels in the perfect cells differ by up to 0.04 eV, and mostly by under 0.01, so a shift of under 0.1 eV means little. Searching 47 defects again, with three times the random moves, found a state that was over 0.1 eV lower at 5 of their 154 stable charges (3%), all in oxides.", "notes": ["P's own line isn't given, as this defect is the reference for P's other forms in this crystal."], "lines": [{"line": "In 3d", "atom": "In3", "which": "the In whose bonds the defect changes most, or one of several such, which is on or near a site of its own, 2.4 Å from the nearest part of the defect", "neighbours_in_r²SCAN": "5 O at 2.09 to 2.32 Å and 1 P at 2.39 Å", "Bader_charge_in_r²SCAN_e": 1.68, "against": "the line of In on the same kind of site in the perfect crystal", "shift_eV": {"r²SCAN": -0.61, "HSE06": -0.65, "PBEsol": -0.57}, "shift_from_the_mean_line_of_all_its_sites_eV": {"r²SCAN": -0.59, "HSE06": -0.62, "PBEsol": -0.55}, "agreement_between_methods": "The three methods agree on the sign. They span 0.08 eV, or 13% of their mean size.", "parts_in_r²SCAN_eV": {"initial_state": -0.3, "screening": -0.31}, "alignment_and_images_included_in_r²SCAN_eV": -0.2, "reference_sites_in_r²SCAN": [{"share": 0.5, "neighbours": "6 O at 2.17 to 2.23 Å", "Bader_charge_e": 1.94, "shift_from_the_mean_eV": -0.03}, {"is_this_atom's": true, "share": 0.5, "neighbours": "6 O at 2.15 to 2.21 Å", "Bader_charge_e": 1.94, "shift_from_the_mean_eV": 0.03}]}, {"line": "O 1s", "atom": "O17", "which": "the O whose bonds the defect changes most, or one of several such, which is on or near a site of its own, 4.2 Å from the nearest part of the defect", "neighbours_in_r²SCAN": "2 Ga at 1.95 Å and 2 Zn at 2.00 to 2.07 Å", "Bader_charge_in_r²SCAN_e": -1.31, "against": "the line of O on the same kind of site in the perfect crystal", "shift_eV": {"r²SCAN": -0.05, "HSE06": -0.06, "PBEsol": -0.04}, "shift_from_the_mean_line_of_all_its_sites_eV": {"r²SCAN": 0.22, "HSE06": 0.21, "PBEsol": 0.23}, "agreement_between_methods": "The three methods agree that it's within 0.1 eV of zero. They span 0.02 eV.", "parts_in_r²SCAN_eV": {"initial_state": 0.0, "screening": -0.05}, "alignment_and_images_included_in_r²SCAN_eV": -0.19, "reference_sites_in_r²SCAN": [{"share": 0.25, "neighbours": "2 Ga at 1.88 to 2.15 Å and 2 Zn at 1.97 to 1.98 Å", "Bader_charge_e": -1.3, "shift_from_the_mean_eV": 0.07}, {"is_this_atom's": true, "share": 0.25, "neighbours": "2 Ga at 1.89 to 1.90 Å and 2 Zn at 1.99 to 2.34 Å", "Bader_charge_e": -1.3, "shift_from_the_mean_eV": 0.27}, {"share": 0.25, "neighbours": "1 Zn at 1.98 Å and 3 In at 2.15 to 2.17 Å", "Bader_charge_e": -1.28, "shift_from_the_mean_eV": -0.24}, {"share": 0.25, "neighbours": "1 Ga at 1.94 Å and 3 In at 2.21 to 2.23 Å", "Bader_charge_e": -1.3, "shift_from_the_mean_eV": -0.1}]}, {"line": "Zn 2p", "atom": "Zn2", "which": "the Zn whose bonds the defect changes most, or one of several such, which is on or near a site of its own, 2.2 Å from the nearest part of the defect", "neighbours_in_r²SCAN": "4 O at 2.00 to 2.10 Å and 1 P at 2.17 Å", "Bader_charge_in_r²SCAN_e": 1.15, "against": "the line of Zn in the perfect crystal", "shift_eV": {"r²SCAN": -0.25, "HSE06": -0.3, "PBEsol": -0.19}, "agreement_between_methods": "The three methods agree on the sign. They span 0.11 eV, or 45% of their mean size.", "parts_in_r²SCAN_eV": {"initial_state": 0.39, "screening": -0.64}, "alignment_and_images_included_in_r²SCAN_eV": -0.2, "reference_sites_in_r²SCAN": [{"neighbours": "5 O at 1.97 to 2.34 Å", "Bader_charge_e": 1.33}]}], "structure_in_r²SCAN": {"shape": "One P lies on a 4-fold site of O, with 1 Zn at 2.17 Å and 3 In at 2.39 to 2.40 Å. The site of O that holds P is of kind 3 of 4, which has 1 Zn at 1.98 Å and 3 In at 2.15 to 2.17 Å in the perfect crystal.", "largest_force_eV_per_Å": 0.03, "triplet_above_the_closed_shell_at_this_structure_and_k_point_eV": 1.91, "nearest_and_most_shifted_atoms": {"columns": "atom, x, y and z (Å from the defect's middle), Bader charge (e), and initial-state shift (eV; In 3d, O 1s and Zn 2p) from its own site in the perfect crystal, or for one of the defect's own atoms from its reference", "rows": ["P1 0.000 0.000 0.000 -0.89 –", "Zn2 0.036 0.033 2.166 +1.15 +0.39", "In3 -1.689 -0.970 -1.385 +1.68 -0.30", "In4 0.047 1.995 -1.335 +1.69 -0.33", "In5 1.747 -0.952 -1.347 +1.69 -0.31", "O6 -1.782 -1.013 2.194 -1.30 -0.45", "O7 1.846 -0.927 2.300 -1.30 -0.35", "O8 0.098 2.077 2.307 -1.30 -0.33", "O9 1.805 1.045 -2.337 -1.29 -0.61", "O10 0.023 -1.980 -2.473 -1.31 -0.52", "O11 -1.709 1.017 -2.472 -1.31 -0.54", "O12 -1.682 -2.909 -0.121 -1.31 -0.46", "O13 -3.373 0.014 -0.123 -1.31 -0.43", "O14 1.706 -2.914 -0.252 -1.29 -0.44", "O15 -1.679 2.936 -0.236 -1.29 -0.45", "O16 1.755 2.952 -0.083 -1.31 -0.42", "O17 0.126 0.081 4.162 -1.31 +0.00", "O18 -3.334 0.030 4.066 -1.31 -0.47", "O19 3.378 0.053 4.099 -1.31 -0.48"]}, "primitive_cell_Å": ["6.6346 0.0248 0.0275", "-1.6479 2.8543 0.0000", "1.6985 0.9806 8.6074"], "supercell_matrix": [[-2, -3, 1], [0, 3, -1], [-1, -3, -1]], "nearest_image_Å": 13.2}, "run_times": ["r²SCAN relaxation in VASP, with core levels and a triplet's single point (168 atoms): 2,452 s on 16 vCPUs (Intel Xeon).", "r²SCAN relaxation of the perfect cell in VASP, with core levels (168 atoms): 1,183 s on 16 vCPUs (AMD EPYC).", "r²SCAN single point in VASP, and its Bader charges in critic2, 2 runs (168 atoms): 760 to 2,035 s each on 16 vCPUs (AMD EPYC).", "r²SCAN single points without a core hole and with each, in VASP, from a semilocal warm-up, 4 runs (168 atoms): 1,094 to 4,761 s each on 16 vCPUs (AMD EPYC).", "HSE06 single point without a core hole, in VASP, from a semilocal warm-up, 2 runs (168 atoms): 3,228 to 3,777 s each on 16 vCPUs (AMD EPYC).", "HSE06 single point with a core hole, in VASP, from a semilocal warm-up, 10 runs (168 atoms): 2,747 to 4,345 s each on 16 vCPUs (AMD EPYC, Intel Xeon).", "PBEsol single points without a core hole and with each, in VASP, from a semilocal warm-up, 4 runs (168 atoms): 609 to 3,202 s each on 16 vCPUs (AMD EPYC, Intel Xeon).", "PBEsol single point without a core hole, in VASP, from a semilocal warm-up (168 atoms): 293 s on 16 vCPUs (AMD EPYC)."]}